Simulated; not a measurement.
{"material": "amorphous Al₇₀Mg₃₀ oxynitride with 45% N", "family": "silicate glasses and oxynitrides", "design": {"base": "Al", "second": "Mg", "second_percent": 30, "third": null, "third_percent": 0, "fourth": null, "fourth_percent": 0, "nitrogen": 45}, "nominal_atomic_percent": {"Al": 33.3, "Mg": 14.27, "N": 23.59, "O": 28.83}, "method": "One cell of this glass, which learned potentials quenched from the melt and DFT then relaxed. One cell's values scatter about the glass's. Springs kept the hot anions from pairing. So fast a quench leaves more disorder than a real glass has, and the composition may really crystallise or unmix. VASP then calculated the cells in r²SCAN+rVV10 at one k-point, without spin. A cell counts as relaxed if no force is over 0.15 eV/Å. A learned potential proposes how the ions follow a strain or a field, and directions in which it slides are pinned. That can leave one cell's modulus a fifth too high. The moduli are Voigt's averages, an upper bound. Neighbours are counted within 1.32 times the cation's usual distance to its three nearest anions, and their means are over the cations. The mean bond length averages each kind of bond's median. The formation energy is from the elements' crystals and molecules, whose runs had their own cutoff and k-meshes, with no correction. The electrons' responses are plain r²SCAN's. The spectrum is of independent electrons on a finer mesh, with the empty bands raised by HSE06's shift. Tauc's line is fitted where α is 30,000 to 200,000 per cm, and no gap is given where it ends well below the cells' lowest transitions. The index is at 633 nm, from ε∞ in a finite field, with that spectrum's dispersion.", "check_against_measurements": {"summary": "Against measurements on dense films and bulk glasses of oxides and oxynitrides, this method's mean error, and its root-mean-square error in a change, were: density 1% low and 5% (45 cases); Young's modulus 18% low and 21% (29 cases); index 1% high and 3% (34 cases); dielectric constant κ 3% low and 37% (76 cases); Tauc gap 13% low and 23% (31 cases, and 1 with no value). Over amorphous materials of all sorts, they were 1% high and 2% for 50 bond lengths, and 1% high and 13% for 53 coordination numbers. No formation energy or thermal conductivity was compared.", "properties": {"density": {"bar": "met", "least_change_taken_as_resolved": "12%"}, "Young's modulus": {"bar": "missed, with an error in a change of 21% (23% among films), against a bar of 11% and 64% for predicting no change", "least_change_taken_as_resolved": "26%"}, "refractive index": {"bar": "missed, with an error in a change of 4.1% among films, against a bar of 3.5% and 19% for predicting no change", "least_change_taken_as_resolved": "7%"}, "dielectric constant κ": {"bar": "missed, with an error in a change of 37% (45% among films), against a bar of 15% and 90% for predicting no change", "least_change_taken_as_resolved": "57%"}, "Tauc gap": {"bar": "missed, with an error in a change of 23%, against a bar of 9% and 39% for predicting no change", "least_change_taken_as_resolved": "26%"}, "mean bond length": {"bar": "missed, with an error in a change of 2.7% among films, against a bar of 2% and 22% for predicting no change", "least_change_taken_as_resolved": "4%"}, "mean coordination number": {"bar": "missed, with an error in a change of 13% (15% among films), against a bar of 10% and 69% for predicting no change", "least_change_taken_as_resolved": "17%"}}}, "atoms_in_the_cell": {"Al": 34, "Mg": 14, "N": 24, "O": 29}, "density_g_per_cm3": 2.898, "youngs_modulus_gpa": 156.781, "mean_coordination": 4.146, "mean_bond_length_angstrom": 1.91, "formation_energy_ev_per_atom": -2.223, "static_dielectric_constant": 9.748, "refractive_index": 1.858, "tauc_gap_ev": 3.549, "bulk_modulus_gpa": 125.238, "shear_modulus_gpa": 60.704, "electronic_dielectric_constant": 3.348, "hse06_gap_between_levels_at_gamma_ev": 3.588, "failures": [], "structure_from_the_learned_potential": {"cubic_cell_side_angstrom": 10.575, "positions_angstrom": {"Al": [[4.209, 2.996, 7.471], [0.743, 3.135, 1.333], [3.168, 7.922, 5.556], [7.102, 7.356, 1.662], [4.512, 0.823, 9.464], [1.062, 0.676, 0.997], [3.332, 1.995, 4.682], [8.725, 1.723, 0.284], [0.917, 7.37, 7.853], [8.437, 8.421, 7.901], [3.672, 1.458, 1.735], [6.819, 3.893, 5.645], [1.793, 4.468, 3.931], [10.012, 10.303, 9.16], [1.499, 8.298, 0.304], [1.918, 9.751, 8.759], [6.483, 6.922, 9.761], [3.49, 3.401, 0.093], [8.347, 6.567, 4.429], [3.076, 6.111, 1.585], [3.952, 4.9, 5.801], [3.217, 0.254, 6.503], [1.103, 4.376, 7.126], [8.211, 9.645, 5.152], [0.873, 5.564, 10.349], [4.862, 4.013, 3.078], [7.702, 10.062, 2.363], [5.094, 10.015, 4.112], [9.179, 7.778, 0.33], [2.191, 10.193, 3.928], [8.774, 2.726, 7.95], [8.586, 4.608, 10.527], [7.051, 9.859, 10.238], [5.169, 6.947, 3.682]], "Mg": [[8.674, 5.727, 7.649], [5.654, 9.879, 7.259], [0.466, 7.072, 3.124], [3.265, 6.176, 8.856], [8.326, 4.076, 2.873], [0.102, 1.502, 3.716], [7.78, 1.695, 4.664], [9.672, 4.204, 5.168], [0.229, 1.056, 6.606], [0.166, 9.014, 5.614], [4.473, 9.003, 1.202], [6.451, 2.275, 1.786], [6.054, 4.121, 8.844], [6.053, 6.266, 6.762]], "N": [[8.112, 4.202, 8.835], [1.747, 8.474, 4.452], [6.141, 8.32, 0.353], [3.385, 0.018, 8.276], [2.182, 2.13, 0.733], [9.225, 1.383, 9.119], [3.474, 3.819, 4.368], [3.818, 0.655, 3.412], [2.654, 5.114, 0.062], [0.234, 7.085, 0.657], [7.914, 5.425, 5.789], [0.447, 9.746, 7.612], [4.518, 2.702, 9.229], [7.908, 6.292, 0.355], [4.518, 6.591, 5.325], [7.434, 0.579, 0.992], [8.684, 9.055, 9.604], [5.409, 4.258, 6.781], [4.619, 3.032, 1.563], [6.501, 3.433, 3.8], [6.992, 10.413, 4.002], [1.864, 0.958, 5.323], [4.295, 9.505, 5.735], [0.934, 9.977, 10.348]], "O": [[6.057, 0.026, 9.004], [7.545, 9.413, 6.749], [1.092, 0.086, 2.643], [9.489, 5.655, 3.455], [2.384, 7.068, 6.925], [4.246, 1.736, 6.238], [0.92, 4.869, 5.436], [9.21, 2.747, 3.981], [9.582, 0.215, 5.175], [2.858, 4.199, 7.202], [4.626, 5.769, 2.453], [9.071, 8.156, 4.74], [6.921, 6.797, 3.336], [10.366, 4.297, 0.36], [10.402, 3.108, 7.07], [1.907, 5.81, 2.85], [2.04, 7.917, 9.194], [4.248, 0.249, 0.564], [7.206, 7.155, 8.126], [8.0, 3.291, 1.015], [2.94, 7.852, 1.193], [5.184, 5.932, 9.133], [4.999, 8.584, 3.057], [7.75, 2.54, 6.445], [1.01, 3.206, 3.05], [9.782, 7.362, 7.39], [8.481, 8.546, 1.891], [10.184, 1.704, 1.294], [0.758, 5.573, 8.48]]}}, "structure_relaxed_by_dft": {"cubic_cell_side_angstrom": 10.565, "positions_angstrom": {"Al": [[4.215, 2.988, 7.465], [0.74, 3.131, 1.337], [3.174, 7.91, 5.548], [7.106, 7.341, 1.661], [4.494, 0.821, 9.46], [1.058, 0.682, 0.987], [3.33, 2.0, 4.678], [8.711, 1.725, 0.29], [0.918, 7.355, 7.838], [8.437, 8.409, 7.89], [3.662, 1.46, 1.73], [6.803, 3.885, 5.647], [1.795, 4.469, 3.927], [9.995, 10.293, 9.149], [1.501, 8.296, 0.303], [1.896, 9.736, 8.743], [6.478, 6.924, 9.754], [3.49, 3.402, 0.089], [8.348, 6.562, 4.428], [3.086, 6.108, 1.576], [3.937, 4.904, 5.807], [3.218, 0.257, 6.499], [1.1, 4.363, 7.124], [8.207, 9.645, 5.15], [0.879, 5.554, 10.338], [4.86, 4.012, 3.075], [7.68, 10.044, 2.362], [5.087, 10.011, 4.121], [9.177, 7.772, 0.332], [2.193, 10.188, 3.916], [8.757, 2.72, 7.944], [8.578, 4.604, 10.517], [7.044, 9.852, 10.224], [5.17, 6.941, 3.671]], "Mg": [[8.639, 5.715, 7.635], [5.676, 9.873, 7.24], [0.467, 7.058, 3.077], [3.255, 6.154, 8.831], [8.311, 4.07, 2.879], [0.095, 1.499, 3.702], [7.763, 1.701, 4.66], [9.67, 4.206, 5.157], [0.226, 1.05, 6.592], [0.177, 9.016, 5.575], [4.472, 8.998, 1.212], [6.442, 2.276, 1.79], [6.043, 4.129, 8.845], [6.053, 6.261, 6.739]], "N": [[8.101, 4.199, 8.826], [1.762, 8.466, 4.432], [6.149, 8.32, 0.369], [3.347, 0.044, 8.272], [2.175, 2.136, 0.722], [9.215, 1.383, 9.116], [3.473, 3.823, 4.367], [3.819, 0.663, 3.41], [2.654, 5.107, 0.062], [0.24, 7.074, 0.665], [7.907, 5.407, 5.776], [0.427, 9.716, 7.594], [4.521, 2.696, 9.227], [7.909, 6.289, 0.348], [4.52, 6.585, 5.313], [7.422, 0.58, 0.994], [8.674, 9.044, 9.598], [5.396, 4.265, 6.782], [4.612, 3.033, 1.559], [6.49, 3.418, 3.804], [6.978, 10.404, 4.003], [1.866, 0.955, 5.316], [4.296, 9.49, 5.745], [0.92, 9.965, 10.33]], "O": [[6.03, 0.01, 8.994], [7.555, 9.426, 6.752], [1.096, 0.087, 2.631], [9.49, 5.652, 3.451], [2.391, 7.048, 6.915], [4.254, 1.731, 6.226], [0.929, 4.864, 5.437], [9.203, 2.745, 3.984], [9.582, 0.216, 5.145], [2.849, 4.172, 7.212], [4.636, 5.764, 2.438], [9.058, 8.148, 4.763], [6.924, 6.791, 3.337], [10.357, 4.293, 0.361], [10.385, 3.101, 7.061], [1.919, 5.809, 2.845], [2.031, 7.907, 9.183], [4.219, 0.24, 0.565], [7.183, 7.16, 8.111], [7.988, 3.293, 1.016], [2.943, 7.846, 1.184], [5.173, 5.932, 9.147], [4.985, 8.583, 3.067], [7.728, 2.527, 6.45], [1.012, 3.204, 3.053], [9.768, 7.322, 7.414], [8.483, 8.539, 1.896], [10.167, 1.702, 1.303], [0.782, 5.557, 8.478]]}}, "run_times": ["melt and quench on the learned potential PET-MAD-S 1.6 (with VASP's single points, to correct its pressure), 6 runs (99 to 105 atoms): 6,025 to 10,887 s each on 4 vCPUs (AMD EPYC).", "r²SCAN+rVV10 relaxation in VASP, 6 runs (99 to 105 atoms): 166 to 466 s each on 16 vCPUs (AMD EPYC, Intel Xeon).", "r²SCAN response to a field in VASP, 4 runs (99 to 103 atoms): 452 to 981 s each on 16 vCPUs (AMD EPYC).", "r²SCAN+rVV10 force constants in VASP, 4 runs (99 to 103 atoms): 389 to 682 s each on 16 vCPUs (AMD EPYC, Intel Xeon).", "r²SCAN+rVV10 elastic constants in VASP, 6 runs (99 to 105 atoms): 558 to 1,000 s each on 16 vCPUs (AMD EPYC).", "HSE06 levels in VASP, 4 runs (99 to 103 atoms): 82 to 140 s each on 16 vCPUs (AMD EPYC, Intel Xeon).", "r²SCAN optical spectrum in VASP, 4 runs (99 to 103 atoms): 275 to 404 s each on 16 vCPUs (AMD EPYC, Intel Xeon)."]}